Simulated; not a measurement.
{"formula": "SiO2", "space_group": "P6_222", "property": "Bader charges", "method": {"name": "r²SCAN, with Bader's analysis of the density", "program": "our DFT code", "known_error": "In our tests on over 100 crystals, our DFT code's and VASP's mean charges of an element differed by 0.01 e in the median, and by about 0.3 e at most, in perchlorates, where our DFT code's match a calculation with all the electrons."}, "notes": ["A Bader charge is not an oxidation state: in a salt it's usually smaller, and in an alloy it also counts how the atoms share the space.", "Our own script averages the atoms' charges, and gives any maximum of the density on a bond between two like atoms of a non-metal or metalloid to those atoms.", "The remaining notes are on the crystal's structure and ground state.", "A real form can lie above another if it is made at high pressure or temperature. DFT can also misrank two forms, as r²SCAN puts rutile above anatase, and hcp Co above bcc.", "The gap in r²SCAN is typically 20 to 30% too narrow, by our tests."], "caution": "The crystal's structure or ground state is in some doubt; see the notes after the results.", "structure": {"cell": {"a": 5.06, "c": 5.54}, "sites": [["Si", "3c", 0.5, 0, 0], ["O", "6j", 0.2083, 0.4166, 0.5]], "relaxed_in": "r²SCAN", "starting_structure": "a measured one from the Crystallography Open Database"}, "values": {"mean_charges_e": {"Si": 3.37, "O": -1.69}, "mean_basin_volumes_Å3": {"Si": 2.7, "O": 19.1}}, "ground_state": {"method": "r²SCAN", "program": "our DFT code", "energy_above_hull_meV_per_atom": 10, "magnetic_order": "none"}, "notes_on_the_results": {"notes": ["The remaining notes are on the crystal's structure and ground state.", "The crystal lies 10 meV per atom above another structure of this formula, a measured one (COD 9005017) in space group P3_221."]}, "run_times": {"this_property": ["Our DFT code, r²SCAN single point with Bader charges (9 atoms, 448 k-points): 6 s on 4 vCPUs (AMD EPYC)."]}}